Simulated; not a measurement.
{"formula": "SeS", "space_group": "Fddd", "property": "band gap under pressure", "method": {"name": "r²SCAN+rVV10, from cells of slightly less and more volume with the shape and atoms relaxed, at 0 K", "program": "dft", "known_error": "In our tests of r²SCAN on nine mostly stiff crystals without moments, the gap's dE/d ln V was on average 1.0 eV from the measured one and its dE/dP 7 meV per GPa, though a soft crystal's error per GPa can be many times that."}, "notes": ["Its molecules, chains or layers are only weakly bound to one another, so the modulus, and any slope per GPa, is rough.", "The remaining notes are on the crystal's structure and ground state.", "The gap in r²SCAN+rVV10 is typically 20 to 30% too narrow, by our tests."], "caution": "Some of these results are doubtful; see the notes after them.", "values": {"gap_slope_with_pressure_meV_per_GPa": -356, "gap_slope_with_log_volume_eV": 1.87, "least_direct_gap_slope_with_log_volume_eV": 1.26, "hydrostatic_bulk_modulus_GPa": 5.2}, "structure": {"origin_choice": 2, "cell": {"a": 5.032, "b": 11.801, "c": 19.114}, "sites": [["Se", "16g", 0.125, 0.125, 0.3066], ["S", "16f", 0.125, 0.2699, 0.125]], "relaxed_in": "r²SCAN+rVV10", "starting_structure": "a calculated one from the Alexandria database"}, "ground_state": {"method": "r²SCAN+rVV10", "program": "dft", "energy_above_hull_meV_per_atom": 134, "band_gap_eV": 1.3, "magnetic_order": "none"}, "notes_on_the_results": {"notes": ["With 2% less and more volume (steps of 0.02 in ln V), and the shape and atoms relaxed, the pressure changes by +0.11 and −0.10 GPa, which is a bulk modulus of 5.2 GPa. Each 1% of volume changes a by 0.59%, b by 0.17% and c by 0.24%.", "The r²SCAN+rVV10 gap changes by −38 meV when squeezed and by +37 meV when stretched, so dE/d ln V is 1.87 eV and dE/dP is −356.4 meV per GPa.", "The least direct gap changes by −27 meV when squeezed and by +24 meV when stretched, so its dE/d ln V is 1.26 eV and its dE/dP is −241.2 meV per GPa.", "A small strain leads to a lower energy, so the structure may be unstable, and these results are for it with its symmetry kept.", "The remaining notes are on the crystal's structure and ground state.", "Another structure of this formula, one built by analogy with a form of TeSe, in space group P1, lies 92 meV per atom below the crystal."]}, "run_times": {"this_property": ["r²SCAN+rVV10 relaxation in a fixed cell, 8 runs (8 atoms, 160 k-points): from 8 s (1 step) to 15 s (4 steps) on 16 vCPUs (Intel Xeon), summing to 1.7 min.", "r²SCAN+rVV10 single point with band energies, 3 runs (8 atoms, 48 k-points): from 16 s (bands at 46 k-points) to 17 s (bands at 47 k-points) on 4 vCPUs (Intel Xeon), summing to 49 s.", "Together these used 31 vCPU-minutes."]}}